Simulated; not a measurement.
{"series": "Wet etching by HF, with 3 further water molecules: GeH–GeH₃, with SiH₃ or GeH₃ on the centre", "what_changes": "the number of GeH₃ groups on the centre", "about": "These values are gathered from the members' own records, and the series may have further members that aren't given here. A pair of members is compared in the methods that have both. The methods disagree on it if two put it in opposite orders, each by more than any stated margin, and it's otherwise too close to tell if one is within that margin. Signs are counted likewise. A percentage is null where the mean size is within the margin. Agreement between methods doesn't show that they're right.", "quantities": [{"quantity": "the free-energy barrier at 25 °C, in kJ/mol, as the largest rise from the separate reactants, their complex or an intermediate", "methods_and_checks": ["Each cluster is a free molecule, whose name gives the bond that breaks after a dash, or as atoms 1 and 2 of its SMILES, and one step's rate isn't a film's etch rate. The functionals' values are def2-TZVPD single points by PySCF 2.15.1, in SMD water unless another continuum is named, on B3LYP-D4's structures, which a learned potential proposed, and with B3LYP-D4's vibrations. Any CCSD(T) is Psi4 1.11's DLPNO, with MP2's correction to the basis limit and ωB97M-V's solvation. The separate reactants are the cluster alone, and the etchant with its waters, each at 1 mol/L but for water, which is pure. Every method's barrier is along the path whose top is the lowest found by ωB97M-V, though it may start from a minimum beside that path, and every method's highest free energy is on that same path, which needn't be the lowest by the other methods. These calculations missed their check against measurements. ωB97M-V's barriers are 13 kJ/mol (17%) off on average for molecules in water, and order 49 of 53 clearly different pairs rightly, but its differences are about as far off as the measured ones are large. Against films' etch rates it's 27 kJ/mol (30%) off for Si, Ge and their compounds, and 44 (54%) too low for metals' oxides. It orders only 24 of 35 clear pairs of films rightly, and wrongly makes nitride faster than silica in dilute HF, and Ge slower than Si in H₂O₂."], "members": [{"member": "GeH(SiH₃)₂–GeH₃", "note": "Direct.", "ωB97M-V": 170.3, "PBE0-D3(BJ)": 174.8, "r²SCAN-D4": 164.6, "LC-ωPBE-D3(BJ)": 181.6, "ωB97M-V in C-PCM": 178.4}, {"member": "GeH(GeH₃)(SiH₃)–GeH₃", "note": "Direct.", "ωB97M-V": 165.1, "PBE0-D3(BJ)": 170.7, "r²SCAN-D4": 162.1, "LC-ωPBE-D3(BJ)": 177.5, "ωB97M-V in C-PCM": 177.8}, {"member": "GeH(GeH₃)₂–GeH₃", "note": "Direct.", "ωB97M-V": 164.5, "PBE0-D3(BJ)": 169.9, "r²SCAN-D4": 161.4, "LC-ωPBE-D3(BJ)": 177.0, "ωB97M-V in C-PCM": 178.5}], "agreement": {"margin": 4.0, "all methods": {"on_each_member's_sign": {"agree": 3, "disagree": 0}, "on_each_pair's_order": {"agree": 0, "disagree": 0, "too_close_to_tell": 3}}, "PBE0-D3(BJ) against ωB97M-V": {"on_each_member's_sign": {"agree": 3, "disagree": 0}, "on_each_pair's_order": {"agree": 2, "disagree": 0, "too_close_to_tell": 1}, "mean_difference": 5.17, "mean_absolute_difference_as_percent_of_the_mean_size": 3.1, "mean_absolute_difference_in_changes_between_members_as_percent_of_their_mean_size": null}, "r²SCAN-D4 against ωB97M-V": {"on_each_member's_sign": {"agree": 3, "disagree": 0}, "on_each_pair's_order": {"agree": 0, "disagree": 0, "too_close_to_tell": 3}, "mean_difference": -3.93, "mean_absolute_difference_as_percent_of_the_mean_size": 2.4, "mean_absolute_difference_in_changes_between_members_as_percent_of_their_mean_size": null}, "LC-ωPBE-D3(BJ) against ωB97M-V": {"on_each_member's_sign": {"agree": 3, "disagree": 0}, "on_each_pair's_order": {"agree": 2, "disagree": 0, "too_close_to_tell": 1}, "mean_difference": 12.1, "mean_absolute_difference_as_percent_of_the_mean_size": 7.2, "mean_absolute_difference_in_changes_between_members_as_percent_of_their_mean_size": null}, "ωB97M-V in C-PCM against ωB97M-V": {"on_each_member's_sign": {"agree": 3, "disagree": 0}, "on_each_pair's_order": {"agree": 0, "disagree": 0, "too_close_to_tell": 3}, "mean_difference": 11.6, "mean_absolute_difference_as_percent_of_the_mean_size": 7.0, "mean_absolute_difference_in_changes_between_members_as_percent_of_their_mean_size": null}}}, {"quantity": "the path's highest free energy above the separate reactants at 25 °C, in kJ/mol", "methods_and_checks": ["Each cluster is a free molecule, whose name gives the bond that breaks after a dash, or as atoms 1 and 2 of its SMILES, and one step's rate isn't a film's etch rate. The functionals' values are def2-TZVPD single points by PySCF 2.15.1, in SMD water unless another continuum is named, on B3LYP-D4's structures, which a learned potential proposed, and with B3LYP-D4's vibrations. Any CCSD(T) is Psi4 1.11's DLPNO, with MP2's correction to the basis limit and ωB97M-V's solvation. The separate reactants are the cluster alone, and the etchant with its waters, each at 1 mol/L but for water, which is pure. Every method's barrier is along the path whose top is the lowest found by ωB97M-V, though it may start from a minimum beside that path, and every method's highest free energy is on that same path, which needn't be the lowest by the other methods. These calculations missed their check against measurements. ωB97M-V's barriers are 13 kJ/mol (17%) off on average for molecules in water, and order 49 of 53 clearly different pairs rightly, but its differences are about as far off as the measured ones are large. Against films' etch rates it's 27 kJ/mol (30%) off for Si, Ge and their compounds, and 44 (54%) too low for metals' oxides. It orders only 24 of 35 clear pairs of films rightly, and wrongly makes nitride faster than silica in dilute HF, and Ge slower than Si in H₂O₂."], "members": [{"member": "GeH(SiH₃)₂–GeH₃", "ωB97M-V": 170.3, "PBE0-D3(BJ)": 174.8, "r²SCAN-D4": 164.6, "LC-ωPBE-D3(BJ)": 181.6, "ωB97M-V in C-PCM": 178.4}, {"member": "GeH(GeH₃)(SiH₃)–GeH₃", "ωB97M-V": 165.1, "PBE0-D3(BJ)": 170.7, "r²SCAN-D4": 162.1, "LC-ωPBE-D3(BJ)": 177.5, "ωB97M-V in C-PCM": 177.8}, {"member": "GeH(GeH₃)₂–GeH₃", "ωB97M-V": 164.5, "PBE0-D3(BJ)": 169.9, "r²SCAN-D4": 161.4, "LC-ωPBE-D3(BJ)": 177.0, "ωB97M-V in C-PCM": 178.5}], "agreement": {"margin": 4.0, "all methods": {"on_each_member's_sign": {"agree": 3, "disagree": 0}, "on_each_pair's_order": {"agree": 0, "disagree": 0, "too_close_to_tell": 3}}, "PBE0-D3(BJ) against ωB97M-V": {"on_each_member's_sign": {"agree": 3, "disagree": 0}, "on_each_pair's_order": {"agree": 2, "disagree": 0, "too_close_to_tell": 1}, "mean_difference": 5.17, "mean_absolute_difference_as_percent_of_the_mean_size": 3.1, "mean_absolute_difference_in_changes_between_members_as_percent_of_their_mean_size": null}, "r²SCAN-D4 against ωB97M-V": {"on_each_member's_sign": {"agree": 3, "disagree": 0}, "on_each_pair's_order": {"agree": 0, "disagree": 0, "too_close_to_tell": 3}, "mean_difference": -3.93, "mean_absolute_difference_as_percent_of_the_mean_size": 2.4, "mean_absolute_difference_in_changes_between_members_as_percent_of_their_mean_size": null}, "LC-ωPBE-D3(BJ) against ωB97M-V": {"on_each_member's_sign": {"agree": 3, "disagree": 0}, "on_each_pair's_order": {"agree": 2, "disagree": 0, "too_close_to_tell": 1}, "mean_difference": 12.1, "mean_absolute_difference_as_percent_of_the_mean_size": 7.2, "mean_absolute_difference_in_changes_between_members_as_percent_of_their_mean_size": null}, "ωB97M-V in C-PCM against ωB97M-V": {"on_each_member's_sign": {"agree": 3, "disagree": 0}, "on_each_pair's_order": {"agree": 0, "disagree": 0, "too_close_to_tell": 3}, "mean_difference": 11.6, "mean_absolute_difference_as_percent_of_the_mean_size": 7.0, "mean_absolute_difference_in_changes_between_members_as_percent_of_their_mean_size": null}}}, {"quantity": "the free energy of the whole reaction with the neutral reagent, between separate molecules with no explicit water at 25 °C, in kJ/mol", "methods_and_checks": ["Each cluster is a free molecule, whose name gives the bond that breaks after a dash, or as atoms 1 and 2 of its SMILES, and one step's rate isn't a film's etch rate. The functionals' values are def2-TZVPD single points by PySCF 2.15.1, in SMD water unless another continuum is named, on B3LYP-D4's structures, which a learned potential proposed, and with B3LYP-D4's vibrations. Any CCSD(T) is Psi4 1.11's DLPNO, with MP2's correction to the basis limit and ωB97M-V's solvation. The separate reactants are the cluster alone, and the etchant with its waters, each at 1 mol/L but for water, which is pure.", "Against eight measured equilibria, ωB97M-V's net reactions are 28 kJ/mol (109%) too favourable for the four in which HF replaces a borate's OH, and 6 (47%) off on average for the rest.", "Against the NBS tables (Wagman et al., J. Phys. Chem. Ref. Data 11, Suppl. 2, 1982), ωB97M-V in SMD hydrates a lone HF 14 kJ/mol (43%) too weakly, and a water 4 kJ/mol (16%) too strongly, which by itself makes the side with HF too high."], "members": [{"member": "GeH(SiH₃)₂–GeH₃", "ωB97M-V": -11.8, "PBE0-D3(BJ)": 3.6, "r²SCAN-D4": -9.9, "LC-ωPBE-D3(BJ)": -5.0, "CCSD(T)": 0.7, "ωB97M-V in C-PCM": -10.7}, {"member": "GeH(GeH₃)(SiH₃)–GeH₃", "ωB97M-V": -14.7, "PBE0-D3(BJ)": 0.7, "r²SCAN-D4": -12.9, "LC-ωPBE-D3(BJ)": -7.9, "CCSD(T)": -2.2, "ωB97M-V in C-PCM": -11.3}, {"member": "GeH(GeH₃)₂–GeH₃", "ωB97M-V": -18.9, "PBE0-D3(BJ)": -3.6, "r²SCAN-D4": -17.3, "LC-ωPBE-D3(BJ)": -12.0, "CCSD(T)": -6.6, "ωB97M-V in C-PCM": -13.5}], "agreement": {"margin": 4.0, "all methods": {"on_each_member's_sign": {"agree": 0, "disagree": 0, "too_close_to_tell": 3}, "on_each_pair's_order": {"agree": 0, "disagree": 0, "too_close_to_tell": 3}}, "PBE0-D3(BJ) against ωB97M-V": {"on_each_member's_sign": {"agree": 0, "disagree": 0, "too_close_to_tell": 3}, "on_each_pair's_order": {"agree": 2, "disagree": 0, "too_close_to_tell": 1}, "mean_difference": 15.4, "mean_absolute_difference_as_percent_of_the_mean_size": 101.5, "mean_absolute_difference_in_changes_between_members_as_percent_of_their_mean_size": 1.4}, "r²SCAN-D4 against ωB97M-V": {"on_each_member's_sign": {"agree": 3, "disagree": 0}, "on_each_pair's_order": {"agree": 2, "disagree": 0, "too_close_to_tell": 1}, "mean_difference": 1.77, "mean_absolute_difference_as_percent_of_the_mean_size": 11.7, "mean_absolute_difference_in_changes_between_members_as_percent_of_their_mean_size": 4.2}, "LC-ωPBE-D3(BJ) against ωB97M-V": {"on_each_member's_sign": {"agree": 3, "disagree": 0}, "on_each_pair's_order": {"agree": 2, "disagree": 0, "too_close_to_tell": 1}, "mean_difference": 6.83, "mean_absolute_difference_as_percent_of_the_mean_size": 45.2, "mean_absolute_difference_in_changes_between_members_as_percent_of_their_mean_size": 1.4}, "CCSD(T) against ωB97M-V": {"on_each_member's_sign": {"agree": 1, "disagree": 0, "too_close_to_tell": 2}, "on_each_pair's_order": {"agree": 2, "disagree": 0, "too_close_to_tell": 1}, "mean_difference": 12.4, "mean_absolute_difference_as_percent_of_the_mean_size": 82.2, "mean_absolute_difference_in_changes_between_members_as_percent_of_their_mean_size": 2.8}, "ωB97M-V in C-PCM against ωB97M-V": {"on_each_member's_sign": {"agree": 3, "disagree": 0}, "on_each_pair's_order": {"agree": 0, "disagree": 0, "too_close_to_tell": 3}, "mean_difference": 3.3, "mean_absolute_difference_as_percent_of_the_mean_size": 21.8, "mean_absolute_difference_in_changes_between_members_as_percent_of_their_mean_size": 60.6}}}]}